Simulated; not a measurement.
{"formula": "Cs2AgVS4", "space_group": "Fddd", "property": "relaxed structure and ground state", "method": {"name": "optB88-vdW", "program": "VASP 6.6.1", "in_general": "The crystal is relaxed with density functional theory in VASP, a plane-wave PAW code, using optB88-vdW, a nonlocal van der Waals functional, with spin. DFT starts from a learned potential's guess (PET-MAD or PET-OMat) where that lies near the starting structure, and from the starting structure too where the guess goes far. A few collinear magnetic orders are tried wherever a moment survives, and the relaxation keeps the starting symmetry unless such an order lowers it. All this is at 0 K, for perfectly ordered crystals, without zero-point energy, spin–orbit coupling or a Hubbard U. VASP gives the energies, forces and stresses, and our own optimiser moves the atoms and the cell, with the stress corrected for the finite cutoff."}, "structure": {"origin_choice": 2, "cell": {"a": 5.84, "b": 13.949, "c": 23.994}, "sites": [["Cs", "16g", 0.125, 0.125, 0.4449], ["Ag", "8a", 0.125, 0.125, 0.125], ["V", "8b", 0.125, 0.125, 0.625], ["S", "32h", 0.079, 0.2816, 0.9288]], "relaxed_in": "optB88-vdW", "starting_structure": "a measured one from the Crystallography Open Database", "before_relaxation": {"space_group": "Fddd", "origin_choice": 2, "cell": {"a": 5.846, "b": 13.943, "c": 24.241}, "sites": [["Cs", "16g", 0.125, 0.125, 0.446], ["Ag", "8a", 0.125, 0.125, 0.125], ["V", "8b", 0.125, 0.125, 0.625], ["S", "32h", 0.0788, 0.2821, 0.9278]]}}, "values": {"volume_Å3_per_atom": 30.54, "density_g_per_cm3": 3.76, "formation_energy_eV_per_atom": -1.109, "band_gap_eV": 1.39, "least_direct_gap_eV": 1.56, "magnetic_order": "none"}, "measured": ["Measured at an unlisted temperature: a = 5.846 Å, b = 13.943 Å and c = 24.241 Å (Tillinski et al., Zeitschrift für anorganische und allgemeine Chemie, 1998; COD 1509287). The relaxed volume is 1.1% smaller. In the measured cell, the relaxed fractional coordinates put every atom within 0.03 Å of its measured place."], "notes_on_the_results": {"notes": ["Relaxed Cs₂AgVS₄: space group Fddd, 16 atoms in the primitive cell, 30.54 Å³ per atom, 3.76 g/cm³", "Neighbours: Cs has 8 S at 3.46 to 3.88 Å. Ag has 4 S at 2.52 Å and 2 V at 2.92 Å [AgS₄ tetrahedron, angles 93 to 118°]. V has 4 S at 2.19 Å and 2 Ag at 2.92 Å [VS₄ tetrahedron, angles 107 to 114°]. S has 1 V at 2.19 Å, 1 Ag at 2.52 Å (V–S–Ag 76°) and 4 Cs at 3.46 to 3.88 Å.", "Formation energy: −1.109 eV per atom, from bcc Cs (space group Im-3m), fcc Ag (space group Fm-3m), bcc V (space group Im-3m) and orthorhombic S₈ (space group Fddd).", "Magnetism: no moments survive from a start with parallel spins.", "Band gap (optB88-vdW): 1.39 eV, indirect, from a point near k = (0.52, 0, 0.06) to Γ. The least direct gap is 1.56 eV, at a point near k = (0.5, 0, 0.05). Here k is in the reciprocal axes of the conventional cell."]}, "run_times": {"this_calculation": ["VASP, optB88-vdW single point, 2 runs (16 atoms): 1.8 min (15 k-points, spin-polarised, light settings) and 2.3 min (48 k-points) on 32 vCPUs (AMD EPYC).", "The learned potential PET-OMat, finite-difference Hessian to precondition DFT's relaxation (16 atoms): 10 s on 4 vCPUs (AMD EPYC).", "VASP, optB88-vdW relaxation (16 atoms, 15 k-points, 4 steps): 4.5 min on 32 vCPUs (AMD EPYC).", "VASP, optB88-vdW single point with band energies (16 atoms, 20 k-points, bands at 130 k-points): 8.6 min on 32 vCPUs (AMD EPYC).", "Together these used 9.2 vCPU-hours."]}}